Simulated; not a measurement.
{"formula": "C5H6AgNO3", "space_group": "P2_1/c", "property": "relaxed structure and formation energy", "method": {"name": "r²SCAN+rVV10", "program": "dft", "known_error": "On molecular and organic crystals with hydrogen in our tests, none with a Hubbard U, it put 14 formation energies 0.1 eV per atom below their measured enthalpies, and made volumes 5% too small, on average. Its competing phases and elements may have used any of our builds. Put on one zero, their energies agreed within 0.13 meV per atom in nine of ten, but about one magnetic run in fifty ended in another state."}, "notes": ["The hull is built from a list of measured and predicted phases of these elements, in the same method. Most of those were relaxed by a learned potential and then loosely by DFT, which in a few left the potential's cell as it was.", "In our tests the cohesive energies of 22 transition metals missed by 0.4 eV per atom on average, and a compound carries its elements' errors in proportion.", "The formation energy leaves out zero-point energy, which matters with so much hydrogen, and in our tests those of compounds rich in N–H bonds lay 0.06 to 0.19 eV per atom below their measured enthalpies.", "An organic compound can lie far above the hull and still keep, since its bonds change only over high barriers.", "The groups are judged by their atoms' distances, and leave out bonds to metals.", "A label such as C1 counts that element's sites, in the structure's order.", "The formation energy is relative to fcc Ag, graphite, O₂ molecules, N₂ molecules and H₂ molecules.", "Our list of phases has no other structure of this formula, so none was compared.", "r²SCAN+rVV10 puts Cu's and Ag's filled d levels too high, so such a compound's gap is typically 0.6 to 1.1 eV too narrow, and can close."], "values": {"formation_energy_eV_per_atom": -0.442, "energy_above_hull_meV_per_atom": 188, "cohesive_energy_eV_per_atom": 4.76, "band_gap_eV": 3.57, "gap_is_direct": false, "least_direct_gap_eV": 3.58, "density_g_per_cm3": 2.69, "volume_Å3_per_atom": 9.11, "magnetic_order": "none", "covalent_groups_of_non_metals_per_formula_unit": {"C5H6NO3": 1}, "dimensions_of_bonding": 2, "is_polar": false, "nearest_neighbours_Å": {"N–H": 1.02, "C–H": 1.09, "C–O": 1.24, "Ag–O": 2.18}, "neighbours": {"Ag": "4 O (2 at 2.18 to 2.20 and 2 at 2.47 to 2.67 Å, the nearest two 165° apart) and 1 Ag at 2.78 Å [AgO₄, with angles of 75 to 165°]", "C1 and C3": "2 H at 1.09 Å (108° apart) and 2 C at 1.51 to 1.55 Å (C–C–C 105°)", "C2": "1 O at 1.24 Å, 1 N at 1.35 Å (O–C–N 125°) and 1 C at 1.51 Å", "C4": "2 O at 1.26 Å (127° apart) and 1 C at 1.53 Å", "C5": "1 H at 1.09 Å, 1 N at 1.45 Å and 2 C at 1.53 and 1.55 Å", "O1": "1 C at 1.24 Å and 1 Ag at 2.47 Å (C–O–Ag 124°)", "O2": "1 C at 1.26 Å and 2 Ag at 2.18 and 2.67 Å", "O3": "1 C at 1.26 Å and 1 Ag at 2.20 Å (C–O–Ag 120°)", "N": "1 H at 1.02 Å and 2 C at 1.35 and 1.45 Å (C–N–C 115°)", "H1, H2, H3, H4 and H6": "1 C at 1.09 Å", "H5": "1 N at 1.02 Å, facing 1 O at 1.92 Å (N–H···O 148°)"}, "lowest_mixture_of_other_formulas": [{"formula": "(NH4)4(CO3)(HCO3)2·H2O", "space_group": "Fmm2", "share_of_atoms": 0.578, "formation_energy_eV_per_atom": -0.915, "structure_is_from": "the Materials Project"}, {"formula": "C", "share_of_atoms": 0.266}, {"formula": "H2O", "space_group": "R-3", "share_of_atoms": 0.094, "formation_energy_eV_per_atom": -1.067, "structure_is_from": "the Materials Project"}, {"formula": "Ag", "share_of_atoms": 0.062}], "energy_above_that_mixture_meV_per_atom": 188}, "structure": {"cell": {"a": 7.282, "b": 5.072, "c": 16.967, "beta": 111.45}, "sites": [["Ag", "4e", 0.0609, 0.223, 0.0505], ["C", "4e", 0.1777, 0.0391, 0.8319], ["C", "4e", 0.2211, 0.1149, 0.7544], ["C", "4e", 0.2902, 0.2585, 0.3989], ["C", "4e", 0.3576, 0.7245, 0.5896], ["C", "4e", 0.4447, 0.1392, 0.3657], ["O", "4e", 0.1422, 0.0205, 0.6827], ["O", "4e", 0.2396, 0.6569, 0.0261], ["O", "4e", 0.335, 0.499, 0.6156], ["N", "4e", 0.3601, 0.1957, 0.276], ["H", "4e", 0.0185, 0.0497, 0.8166], ["H", "4e", 0.1898, 0.1033, 0.4018], ["H", "4e", 0.2236, 0.6649, 0.3489], ["H", "4e", 0.3594, 0.16, 0.9624], ["H", "4e", 0.4032, 0.1094, 0.2313], ["H", "4e", 0.4661, 0.572, 0.8777]], "relaxed_in": "r²SCAN+rVV10", "before_relaxation": {"source": "a measured one from the Crystallography Open Database", "space_group": "P2_1/c", "cell": {"a": 7.459, "b": 5.312, "c": 17.367, "beta": 113.31}, "sites": [["Ag", "4e", 0.0712, 0.2135, 0.0545], ["C", "4e", 0.196, 0.095, 0.8387], ["C", "4e", 0.2186, 0.164, 0.7595], ["C", "4e", 0.3206, 0.214, 0.4024], ["C", "4e", 0.3433, 0.741, 0.5921], ["C", "4e", 0.4647, 0.116, 0.3662], ["O", "4e", 0.1203, 0.0783, 0.6889], ["O", "4e", 0.2143, 0.6465, 0.0317], ["O", "4e", 0.3322, 0.5218, 0.6156], ["N", "4e", 0.3635, 0.173, 0.2777], ["H", "4e", 0.0636, 0.1064, 0.8317], ["H", "4e", 0.242, 0.0804, 0.4081], ["H", "4e", 0.2425, 0.5714, 0.3557], ["H", "4e", 0.3884, 0.209, 0.9553], ["H", "4e", 0.4005, 0.0984, 0.2362], ["H", "4e", 0.4845, 0.5604, 0.875]]}}, "measured": ["Measured at 296 K: a = 7.459 Å, b = 5.312 Å, c = 17.367 Å and β = 113.31° (Nomiya et al., Journal of the Chemical Society, Dalton Transactions, 2000; COD 7010156). The relaxed volume is 7.7% smaller. In the measured cell, the relaxed fractional coordinates put the farthest atom 0.52 Å from its measured place."], "notes_on_the_results": {"notes": ["DFT reaches this structure both by itself and after a learned potential has taken the relaxation's first steps. No distortion of lower symmetry was looked for, except any that an order of spins or orbitals brings, so the crystal may be unstable against one.", "Its volume ends 8% smaller than in the measured structure from which it began. The calculation leaves out thermal and zero-point expansion.", "Through its 4 O, Ag shares an edge with 1 Ag. That count leaves out C and N.", "The strongest bonds, judged by their lengths, form layers, and the shortest contact between those is O–H at 2.40 Å. Between atoms other than H it is C–O at 3.13 Å.", "No moments survive from a start with parallel spins.", "The band gap is indirect, from a point near k = (0, 0.33, 0) to Γ. The least direct gap lies at Γ. Here k is in the reciprocal axes of the conventional cell."]}, "run_times": {"relaxation_and_ground_state": ["The learned potential PET-MAD, first guess at the structure, which DFT may not use (64 atoms): 45 s on 4 vCPUs (AMD EPYC).", "r²SCAN+rVV10 single point, 2 runs (64 atoms, 18 k-points, spin-polarised): 14 to 15 s each on 16 vCPUs (AMD EPYC).", "r²SCAN+rVV10 relaxation, 4 runs (64 atoms): from 14 s (12 k-points, 5 steps) to 43 s (18 k-points, 16 steps) on 16 vCPUs (AMD EPYC), summing to 1.9 min.", "r²SCAN+rVV10 single point with band energies, 2 runs (64 atoms, 18 k-points): 18 s (bands at 29 k-points) and 22 s (bands at 58 k-points) on 16 vCPUs (AMD EPYC).", "Together these used 51 vCPU-minutes."]}}